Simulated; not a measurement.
{"material": "Fm-3m HfN(100) on P-3m1 Ag₂F(10-10)", "family": "joints between two conductors", "design": {"substrate": "Ag2F", "film": "HfN", "fit": 1}, "method": "One abrupt interface between two stoichiometric slabs in vacuum, at 0 K, with the film strained to the substrate. Indices are on the axes of each space group's standard setting. Each crystal was relaxed beforehand in r²SCAN+rVV10 in VASP. The learned potential PET-MAD ranked its faces and endings, and with D3 chose the arrangement, and but for magnetic metals and some other magnets set the film's thinning and inner displacements and each slab's far face, which DFT holds as they are. r²SCAN+rVV10 in our DFT code (PAW, 480 eV, dipole correction) relaxed up to 6 Å on each side of the interface, and the same atoms of each slab alone, for up to three pairs of endings. The values are those of the pair with the highest work of separation less the cost of its two cuts, which is the potential's less what the bare slabs gain in DFT.", "check_against_measurements": {"summary": "The works were compared with published values for 30 pairs. The 6 pairs of solid elements, whose values rest on estimated surface energies, were 0.27 J/m² off (root mean square), but the 24 of a metal on a carbide, nitride or boride, mostly measured as liquid drops and then raised by 28% (the median by which the solid metals' calculated surface energies exceed their liquids' measured surface tensions), were 1.3 J/m² too high on average, and their differences hardly beat predicting none (1.15 against 1.26 J/m²). The work functions of 41 faces, nearly all of elements, were 0.31 eV off, and 0.11 eV too low on average. Works between other compounds, and the distance, are unchecked. About a fifth of the library was added after this comparison: most of its magnets, ordered alloys and semimetals, every crystal of over 24 atoms, and those with Pr, Nd or a noble gas.", "properties": {"work of separation": {"bar": "missed, with an error in a change of 1.18 J/m², against a bar of 0.45 and 1.44 for predicting no change", "least_change_taken_as_resolved": "1.45 J/m²"}, "contact potential": {"bar": "missed, with an error in a change of 0.41 eV, against a bar of 0.30 and 0.82 for predicting no change", "least_change_taken_as_resolved": "0.45 eV"}}}, "warnings": ["Nothing tests how far the two crystals would react in time, or whether this interface could be grown. Other faces, endings or oxygen contents can give very different values."], "caution": "Some of these results are doubtful; see the notes after them.", "substrate": {"formula": "Ag2F", "space_group": "P-3m1", "lattice_lengths_A": [2.97, 2.97, 5.714], "face": "(10-10)", "cells_in_the_ending": 1, "outer_planes_before_relaxing": "Ag, F at 0.9 Å, Ag at 1.7 Å, Ag at 2.6 Å", "on_the_relaxed_bare_face": "each element's outermost atom lies at a depth of 0.0 Å for F and 0.2 Å for Ag", "bare_work_function_eV": 5.01}, "film": {"formula": "HfN", "space_group": "Fm-3m", "lattice_lengths_A": [4.514, 4.514, 4.514], "face": "(100)", "cells_in_the_ending": 1, "outer_planes_before_relaxing": "HfN, HfN at 2.3 Å", "on_the_relaxed_bare_face": "each element's outermost atom lies at a depth of 0.0 Å for N and 0.2 Å for Hf", "note": "The lattice lengths are the unstrained crystal's, and the bare levels the strained film's.", "bare_work_function_eV": 2.22}, "fit": "8 cells of HfN(100) on 5 of Ag₂F(10-10), with [011] along [1-21-3], in 84.8 Å² and 171 atoms; the film is strained by +4.0% and +0.1% in the plane and −0.4% along its normal", "values": {"work_of_separation_J_per_m2": 2.68, "shortest_distance_across_A": 1.98, "contact_potential_eV": -2.79}, "standard_errors": {}, "definitions": {"work_of_separation_J_per_m2": "The energy to part the interface into two relaxed slabs, with the film still strained.", "shortest_distance_across_A": "The shortest distance between an atom of the substrate and one of the film.", "contact_potential_eV": "The film's work function less the substrate's, on the bare faces that join."}, "search": ["the learned potential PET-MAD, with D3's dispersion, relaxed 32 placings, and has a work of separation of 2.51 J/m² for this one", "Ag₂F ends, before relaxing and in one cell of its face, in Ag, F at 0.9 Å, Ag at 1.7 Å, Ag at 2.6 Å", "HfN ends, before relaxing and in one cell of its face, in HfN, HfN at 2.3 Å"], "other_endings": [], "bonding": "shortest distance across 1.98 Å (Hf–F, the film's atom first); contacts within 1.17 times their covalent radii and 0.7 Å of both atoms' shortest: Hf–F 5.9 per nm² at 1.98–2.01 Å, Hf–Ag 7.1 per nm² at 3.00–3.29 Å", "structure": {"cell_A": [[2.97, 5.714, 0.0], [-11.879, 5.714, 0.0], [0.0, 0.0, 40.32]], "symbols": "Ag F Ag Ag F Ag Ag F Ag Ag F Ag Ag F Ag Ag F Ag Ag F Ag Ag F Ag Ag F Ag Ag F Ag Ag F Ag Ag F Ag Ag F Ag Ag F Ag Ag F Ag Ag F Ag Ag F Ag Ag F Ag Ag F Ag Ag F Ag Ag F Ag Ag F Ag Ag F Ag Ag F Ag Ag F Ag Hf N Hf N Hf N Hf N Hf N Hf N Hf N Hf N Hf N Hf N Hf N Hf N Hf N Hf N Hf N Hf N Hf N Hf N Hf N Hf N Hf N Hf N Hf N Hf N Hf N Hf N Hf N Hf N Hf N Hf N Hf N Hf N Hf N Hf N Hf N Hf N Hf N Hf N Hf N Hf N Hf N Hf N Hf N Hf N Hf N Hf N Hf N Hf N", "substrate_atoms": 75, "positions_from_the_learned_potential_A": [[-7.43, 6.82, 7.53], [-5.94, 5.04, 7.36], [-7.43, 9.36, 8.54], [-8.91, 7.38, 9.83], [-7.42, 5.5, 10.3], [-5.94, 9.68, 11.38], [-7.42, 7.47, 12.27], [-5.94, 5.71, 13.13], [-7.43, 9.71, 13.97], [-8.95, 7.49, 14.86], [-7.41, 5.77, 15.93], [-5.95, 9.8, 16.58], [-7.43, 7.65, 17.3], [-8.88, 4.95, 19.61], [-8.38, 9.58, 19.1], [-4.46, 6.82, 7.53], [-2.97, 5.04, 7.36], [-7.43, 3.64, 8.54], [-5.94, 7.38, 9.83], [-4.45, 5.5, 10.3], [-5.94, 3.97, 11.38], [-4.45, 7.47, 12.27], [-2.97, 5.71, 13.13], [-7.42, 4.0, 13.98], [-5.97, 7.54, 14.81], [-4.52, 5.74, 15.75], [-5.92, 3.95, 16.51], [-4.48, 7.47, 17.27], [-6.9, 7.51, 19.65], [-6.95, 3.71, 19.04], [-1.49, 6.82, 7.53], [0.0, 5.04, 7.36], [-4.46, 3.64, 8.54], [-2.97, 7.38, 9.83], [-1.48, 5.5, 10.3], [-2.97, 3.97, 11.38], [-1.48, 7.47, 12.27], [-0.0, 5.71, 13.13], [-4.46, 3.98, 13.93], [-2.98, 7.5, 14.76], [-1.51, 5.83, 15.64], [-3.02, 4.01, 16.42], [-1.51, 7.44, 17.41], [-4.23, 6.43, 19.58], [-4.28, 3.92, 18.95], [-10.4, 6.82, 7.53], [-8.91, 5.04, 7.36], [1.48, 3.64, 8.54], [-0.0, 1.67, 9.83], [-10.39, 5.5, 10.3], [-8.91, 9.68, 11.38], [-10.39, 7.47, 12.27], [-8.91, 5.71, 13.13], [1.47, 3.98, 13.96], [0.04, 1.79, 14.95], [-10.32, 6.06, 16.5], [-8.88, 9.84, 16.41], [-10.29, 7.89, 17.87], [-11.48, 6.48, 19.58], [0.86, 4.55, 19.11], [-1.49, 1.1, 7.53], [-8.91, 10.76, 7.36], [-1.49, 3.64, 8.54], [-2.97, 1.67, 9.83], [1.49, 5.5, 10.3], [-0.0, 3.97, 11.38], [-1.48, 1.75, 12.27], [2.97, 5.71, 13.13], [-1.47, 3.96, 13.96], [-2.93, 1.78, 14.82], [1.52, 5.91, 16.1], [0.02, 4.13, 16.47], [-1.43, 2.12, 17.53], [-2.46, 1.77, 19.63], [-1.72, 4.96, 18.67], [-6.33, 5.59, 32.78], [-8.56, 4.87, 32.96], [-8.56, 4.87, 30.63], [-6.33, 5.59, 30.66], [-6.34, 5.59, 28.39], [-8.56, 4.87, 28.39], [-8.57, 4.87, 26.15], [-6.33, 5.59, 26.18], [-6.33, 5.59, 23.93], [-8.57, 4.87, 23.85], [-8.55, 4.89, 21.59], [-6.35, 5.58, 21.73], [-3.36, 4.16, 32.78], [-5.59, 3.44, 32.96], [-5.59, 3.44, 30.63], [-3.36, 4.16, 30.66], [-3.37, 4.16, 28.39], [-5.59, 3.44, 28.39], [-5.59, 3.44, 26.14], [-3.37, 4.16, 26.17], [-3.37, 4.16, 23.92], [-5.59, 3.44, 23.85], [-5.59, 3.44, 21.7], [-3.36, 4.15, 21.66], [-0.4, 2.73, 32.78], [-2.62, 2.01, 32.96], [-2.62, 2.02, 30.63], [-0.39, 2.73, 30.66], [-0.4, 2.73, 28.39], [-2.62, 2.02, 28.39], [-2.63, 2.01, 26.15], [-0.4, 2.72, 26.18], [-0.4, 2.72, 23.92], [-2.63, 2.01, 23.85], [-2.63, 2.01, 21.59], [-0.39, 2.72, 21.71], [-9.3, 7.02, 32.78], [-11.53, 6.3, 32.96], [-11.53, 6.3, 30.63], [-9.3, 7.01, 30.66], [-9.31, 7.02, 28.39], [-11.53, 6.3, 28.39], [-11.53, 6.3, 26.15], [-9.31, 7.01, 26.18], [-9.31, 7.01, 23.93], [-11.54, 6.29, 23.84], [-11.56, 6.3, 21.57], [-9.31, 7.02, 21.71], [-4.85, 8.44, 32.78], [-7.08, 7.73, 32.96], [-7.08, 7.73, 30.63], [-4.85, 8.44, 30.66], [-4.85, 8.44, 28.39], [-7.08, 7.73, 28.39], [-7.08, 7.73, 26.15], [-4.85, 8.44, 26.18], [-4.85, 8.44, 23.93], [-7.08, 7.73, 23.86], [-7.07, 7.71, 21.61], [-4.86, 8.45, 21.7], [-1.88, 7.02, 32.78], [-4.11, 6.3, 32.96], [-4.11, 6.3, 30.63], [-1.88, 7.01, 30.66], [-1.88, 7.02, 28.39], [-4.11, 6.3, 28.39], [-4.11, 6.3, 26.15], [-1.88, 7.01, 26.17], [-1.89, 7.01, 23.92], [-4.11, 6.3, 23.84], [-4.11, 6.3, 21.56], [-1.88, 7.01, 21.67], [1.09, 5.59, 32.78], [-1.14, 4.87, 32.96], [-1.14, 4.87, 30.63], [1.09, 5.59, 30.66], [1.09, 5.59, 28.39], [-1.14, 4.87, 28.39], [-1.15, 4.87, 26.14], [1.09, 5.59, 26.18], [1.09, 5.58, 23.93], [-1.14, 4.87, 23.83], [-1.13, 4.87, 21.65], [1.1, 5.58, 21.71], [-7.82, 9.87, 32.78], [-10.05, 9.16, 32.96], [-10.05, 9.16, 30.63], [-7.82, 9.87, 30.66], [-7.82, 9.87, 28.39], [-10.05, 9.16, 28.39], [-10.05, 9.15, 26.14], [-7.82, 9.87, 26.17], [-7.83, 9.87, 23.92], [-10.05, 9.15, 23.83], [-10.07, 9.13, 21.67], [-7.82, 9.86, 21.69]], "relaxed_positions_A": [[-7.43, 6.82, 7.53], [-5.94, 5.04, 7.36], [-7.43, 9.36, 8.54], [-8.91, 7.38, 9.83], [-7.42, 5.5, 10.3], [-5.94, 9.68, 11.38], [-7.42, 7.47, 12.27], [-5.94, 5.71, 13.13], [-7.44, 9.7, 13.96], [-8.95, 7.49, 14.87], [-7.44, 5.75, 15.89], [-5.94, 9.77, 16.62], [-7.46, 7.62, 17.29], [-8.9, 4.97, 19.61], [-8.34, 9.6, 19.07], [-4.46, 6.82, 7.53], [-2.97, 5.04, 7.36], [-7.43, 3.64, 8.54], [-5.94, 7.38, 9.83], [-4.45, 5.5, 10.3], [-5.94, 3.97, 11.38], [-4.45, 7.47, 12.27], [-2.97, 5.71, 13.13], [-7.42, 3.98, 13.98], [-5.97, 7.54, 14.81], [-4.54, 5.73, 15.68], [-5.94, 3.9, 16.51], [-4.52, 7.4, 17.28], [-6.86, 7.51, 19.65], [-6.99, 3.64, 19.03], [-1.49, 6.82, 7.53], [0.0, 5.04, 7.36], [-4.46, 3.64, 8.54], [-2.97, 7.38, 9.83], [-1.48, 5.5, 10.3], [-2.97, 3.97, 11.38], [-1.48, 7.47, 12.27], [0.0, 5.71, 13.13], [-4.47, 3.95, 13.92], [-2.98, 7.47, 14.79], [-1.54, 5.77, 15.65], [-3.06, 3.99, 16.41], [-1.49, 7.41, 17.46], [-4.16, 6.4, 19.59], [-4.34, 3.98, 18.9], [-10.4, 6.82, 7.53], [-8.91, 5.04, 7.36], [1.48, 3.64, 8.54], [-0.0, 1.67, 9.83], [-10.39, 5.5, 10.3], [-8.91, 9.68, 11.38], [-10.39, 7.47, 12.27], [-8.91, 5.71, 13.13], [1.48, 3.96, 13.94], [0.05, 1.78, 14.95], [-10.31, 6.08, 16.45], [-8.87, 9.84, 16.39], [-10.31, 7.94, 17.88], [-11.49, 6.45, 19.58], [0.91, 4.63, 19.08], [-1.49, 1.1, 7.53], [-8.91, 10.76, 7.36], [-1.49, 3.64, 8.54], [-2.97, 1.67, 9.83], [1.49, 5.5, 10.3], [-0.0, 3.97, 11.38], [-1.48, 1.75, 12.27], [2.97, 5.71, 13.13], [-1.48, 3.94, 13.94], [-2.96, 1.76, 14.83], [1.52, 5.91, 16.0], [0.04, 4.11, 16.44], [-1.42, 2.1, 17.51], [-2.48, 1.81, 19.63], [-1.71, 4.84, 18.65], [-6.33, 5.59, 32.76], [-8.55, 4.88, 32.94], [-8.56, 4.88, 30.62], [-6.33, 5.59, 30.64], [-6.33, 5.59, 28.38], [-8.56, 4.88, 28.38], [-8.56, 4.88, 26.11], [-6.33, 5.6, 26.19], [-6.33, 5.59, 23.94], [-8.56, 4.87, 23.82], [-8.56, 4.9, 21.59], [-6.34, 5.59, 21.73], [-3.36, 4.16, 32.76], [-5.58, 3.45, 32.94], [-5.59, 3.45, 30.62], [-3.36, 4.16, 30.64], [-3.36, 4.16, 28.38], [-5.59, 3.45, 28.38], [-5.58, 3.45, 26.1], [-3.36, 4.16, 26.19], [-3.36, 4.17, 23.93], [-5.59, 3.45, 23.81], [-5.58, 3.45, 21.68], [-3.35, 4.16, 21.67], [-0.39, 2.74, 32.76], [-2.61, 2.02, 32.94], [-2.62, 2.02, 30.62], [-0.39, 2.73, 30.64], [-0.39, 2.74, 28.38], [-2.62, 2.02, 28.38], [-2.62, 2.02, 26.11], [-0.4, 2.73, 26.19], [-0.39, 2.73, 23.93], [-2.62, 2.02, 23.82], [-2.61, 2.02, 21.59], [-0.39, 2.73, 21.71], [-9.3, 7.02, 32.76], [-11.52, 6.31, 32.94], [-11.52, 6.31, 30.62], [-9.3, 7.02, 30.64], [-9.3, 7.02, 28.38], [-11.53, 6.31, 28.38], [-11.52, 6.31, 26.11], [-9.3, 7.02, 26.19], [-9.3, 7.02, 23.94], [-11.53, 6.3, 23.81], [-11.54, 6.32, 21.57], [-9.3, 7.03, 21.71], [-4.84, 8.45, 32.76], [-7.07, 7.73, 32.94], [-7.07, 7.74, 30.62], [-4.84, 8.45, 30.64], [-4.84, 8.45, 28.38], [-7.07, 7.74, 28.38], [-7.08, 7.73, 26.12], [-4.86, 8.45, 26.19], [-4.84, 8.45, 23.93], [-7.07, 7.74, 23.83], [-7.06, 7.72, 21.6], [-4.85, 8.46, 21.71], [-1.87, 7.02, 32.76], [-4.1, 6.31, 32.94], [-4.1, 6.31, 30.62], [-1.87, 7.02, 30.64], [-1.87, 7.02, 28.38], [-4.1, 6.31, 28.38], [-4.1, 6.31, 26.11], [-1.87, 7.02, 26.19], [-1.88, 7.01, 23.93], [-4.1, 6.31, 23.81], [-4.1, 6.32, 21.57], [-1.87, 7.02, 21.69], [1.1, 5.59, 32.76], [-1.13, 4.88, 32.94], [-1.13, 4.88, 30.62], [1.1, 5.59, 30.64], [1.1, 5.59, 28.38], [-1.13, 4.88, 28.38], [-1.14, 4.88, 26.1], [1.1, 5.6, 26.19], [1.1, 5.59, 23.93], [-1.13, 4.87, 23.79], [-1.13, 4.88, 21.64], [1.11, 5.6, 21.71], [-7.81, 9.88, 32.76], [-10.04, 9.16, 32.94], [-10.04, 9.16, 30.62], [-7.81, 9.88, 30.64], [-7.81, 9.88, 28.38], [-10.04, 9.16, 28.38], [-10.04, 9.16, 26.1], [-7.81, 9.88, 26.18], [-7.82, 9.88, 23.93], [-10.04, 9.17, 23.8], [-10.04, 9.14, 21.66], [-7.81, 9.87, 21.69]], "largest_force_eV_per_A": 0.02}, "notes_on_the_results": {"warnings": ["The joined cell has rearranged, moving an atom of F in Ag₂F by 2.4 Å, and another search could end elsewhere.", "The crystals have begun to react or mix, and the values include that. These atoms have lost at least half of their shortest bonds to their own crystal, and are bonded to the other: 1 F of Ag₂F (from Ag to Hf)."]}, "run_times": ["structure search with the learned potential PET-MAD and D3 (171 atoms): 189 s on 16 vCPUs (AMD EPYC).", "r²SCAN+rVV10 relaxation of a slab in our DFT code, 3 runs (75 to 171 atoms): 134 to 1,405 s each on 16 vCPUs (Intel Xeon).", "r²SCAN+rVV10 single point of a slab in our DFT code (171 atoms): 700 s on 60 vCPUs (AMD EPYC).", "r²SCAN+rVV10 single point of a slab in our DFT code, 2 runs (75 to 96 atoms): 353 to 595 s each on 16 vCPUs (Intel Xeon)."]}